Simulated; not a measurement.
{"formula": "LaMgZn2", "space_group": "Fm-3m", "property": "Bader charges", "method": {"name": "r²SCAN, with Bader's analysis of the density", "program": "our DFT code", "known_error": "In our tests on over 100 crystals, our DFT code's and VASP's mean charges of an element differed by 0.01 e in the median, and by about 0.3 e at most, in perchlorates, where our DFT code's match a calculation with all the electrons."}, "notes": ["A Bader charge is not an oxidation state: in a salt it's usually smaller, and in an alloy it also counts how the atoms share the space.", "Our own script averages the atoms' charges, and gives any maximum of the density on a bond between two like atoms of a non-metal or metalloid to those atoms.", "Electrons between the atoms, as in an electride, count as an atom's unless the density has a maximum there."], "structure": {"cell": {"a": 7.062}, "sites": [["La", "4a", 0, 0, 0], ["Mg", "4b", 0.5, 0.5, 0.5], ["Zn", "8c", 0.25, 0.25, 0.25]], "relaxed_in": "r²SCAN", "starting_structure": "a calculated one from the Alexandria database"}, "values": {"mean_charges_e": {"La": 1.18, "Mg": 1.41, "Zn": -1.3}, "mean_basin_volumes_Å3": {"La": 23.5, "Mg": 8.1, "Zn": 28.2}}, "ground_state": {"method": "r²SCAN", "program": "our DFT code", "energy_above_hull_meV_per_atom": 0, "magnetic_order": "none"}, "run_times": {"this_property": ["Our DFT code, r²SCAN single point with Bader charges (4 atoms, 13×13×13 k-mesh): 9 s on 4 vCPUs (AMD EPYC)."]}}